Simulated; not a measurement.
{"formula": "Mg2H3F", "space_group": "Cmcm", "property": "relaxed structure and formation energy", "method": {"name": "r²SCAN", "program": "dft", "known_error": "On compounds other than oxides and halides in our tests, it missed measured formation enthalpies by 0.06 eV per atom and volumes by 1.6% on average. Its competing phases and elements may have used any of our builds. Put on one zero, their energies agreed within 0.13 meV per atom in nine of ten, but about one magnetic run in fifty ended in another state."}, "notes": ["A learned potential took the relaxation's first steps, and DFT finished it. No distortion of lower symmetry was looked for, except any that an order of spins or orbitals brings, so the crystal may be unstable against one.", "The hull is built from a list of measured and predicted phases of these elements, in the same method. Most of those were relaxed by a learned potential and then loosely by DFT, which in a few left the potential's cell as it was.", "The formation energy leaves out zero-point energy, which matters with so much hydrogen.", "A label such as Mg1 counts that element's sites, in the structure's order.", "The formation energy is relative to hcp Mg, H₂ molecules and F₂ molecules.", "Our list of phases has no other structure of this formula, so none was compared.", "The gap in r²SCAN is typically 20 to 30% too narrow, by our tests."], "values": {"formation_energy_eV_per_atom": -1.138, "energy_above_hull_meV_per_atom": 20, "cohesive_energy_eV_per_atom": 3.02, "band_gap_eV": 4.84, "gap_is_direct": false, "least_direct_gap_eV": 5.12, "density_g_per_cm3": 1.89, "volume_Å3_per_atom": 10.33, "magnetic_order": "none", "dimensions_of_bonding": 3, "is_polar": false, "nearest_neighbours_Å": {"Mg–H": 1.93, "Mg–F": 1.98}, "neighbours": {"Mg1": "4 H (2 at 1.93 and 2 at 1.97 Å) and 2 F at 1.99 Å (F–Mg–F 180°) [MgH₄F₂ octahedron, angles 80 to 100°]", "Mg2": "5 H (1 at 1.94 and 4 at 1.95 Å) and 1 F at 1.98 Å [MgH₅F octahedron, angles 79 to 101°]", "H1": "3 Mg (1 at 1.94 and 2 at 1.97 Å)", "H2": "3 Mg (1 at 1.93 and 2 at 1.95 Å)", "F": "3 Mg (1 at 1.98 and 2 at 1.99 Å)"}, "shortest_distances_of_other_pairs_Å": {"Mg–Mg": 3.02}, "lowest_mixture_of_other_formulas": [{"formula": "MgH2", "space_group": "P4_2/mnm", "share_of_atoms": 0.75, "formation_energy_eV_per_atom": -0.265, "structure_is_from": "the Materials Project"}, {"formula": "MgF2", "space_group": "P4_2/mnm", "share_of_atoms": 0.25, "formation_energy_eV_per_atom": -3.835, "structure_is_from": "the Materials Project"}], "energy_above_that_mixture_meV_per_atom": 20}, "structure": {"cell": {"a": 6.349, "b": 6.468, "c": 6.038}, "sites": [["Mg", "4a", 0, 0, 0], ["Mg", "4c", 0, 0.4941, 0.25], ["H", "4c", 0, 0.1949, 0.25], ["H", "8e", 0.3047, 0, 0], ["F", "4c", 0, 0.8005, 0.25]], "relaxed_in": "r²SCAN", "before_relaxation": {"source": "a calculated one from the Alexandria database", "space_group": "Cmcm", "cell": {"a": 6.387, "b": 6.543, "c": 6.087}, "sites": [["Mg", "4a", 0, 0, 0], ["Mg", "4c", 0, 0.4926, 0.25], ["H", "4c", 0, 0.1943, 0.25], ["H", "8e", 0.3045, 0, 0], ["F", "4c", 0, 0.7994, 0.25]]}}, "notes_on_the_results": {"notes": ["Through its 4 H and 2 F, Mg1 shares edges with 2 Mg, and corners with 8 Mg (Mg–H/F–Mg 129 to 131°). Through its 5 H and 1 F, Mg2 shares edges with 2 Mg, and corners with 8 Mg (Mg–H/F–Mg 129 to 131°).", "The relaxed crystal is itself among the listed phases, one from Alexandria.", "No moments survive from a start with parallel spins.", "The band gap is indirect, from a point near k = (0.2, 0, 0) to a point near k = (0, 1, 0.49). The least direct gap lies at a point near k = (0.38, 0, 0). Here k is in the reciprocal axes of the conventional cell."]}, "run_times": {"relaxation_and_ground_state": ["The learned potential PET-MAD, first guess at the structure, which DFT may not use (12 atoms): 10 s on 4 vCPUs (AMD EPYC).", "r²SCAN single point, 2 runs (12 atoms): 9 s (72 k-points, spin-polarised) and 12 s (300 k-points) on 4 vCPUs (Intel Xeon).", "r²SCAN relaxation (12 atoms, 72 k-points, 6 steps): 9 s on 4 vCPUs (Intel Xeon).", "r²SCAN single point with band energies, 3 runs (12 atoms, 72 k-points): from 6 s (bands at 32 k-points) to 11 s (bands at 109 k-points) on 4 vCPUs (Intel Xeon), summing to 23 s.", "Together these used 4.2 vCPU-minutes."]}}